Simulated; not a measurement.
{"formula": "InSeS", "space_group": "P2_1/c", "property": "effective masses", "method": {"name": "r²SCAN+rVV10 without spin–orbit coupling or phonons, as the bare bands' conductivity masses, averaged over each edge's carriers at 300 K", "program": "The DFT code and BoltzTraP2 26.3.1", "known_error": "In our tests against HSE06 with spin–orbit coupling, r²SCAN's mean masses were 8% off for the electrons of 12 semiconductors and 13% off for the holes of nine, which were mostly too light."}, "notes": ["A carrier's mass is the harmonic mean over directions.", "The distance to the next band is the least at one k-point, among the states within 0.1 eV of the edge.", "Spin–orbit coupling on its heavy atoms can change the masses markedly.", "Coordinates of k are in the reciprocal axes of the conventional cell.", "The remaining notes are on the crystal's structure and ground state.", "The gap in r²SCAN+rVV10 is typically 20 to 30% too narrow, by our tests."], "structure": {"cell": {"a": 5.402, "b": 8.576, "c": 6.69, "beta": 91.77}, "sites": [["In", "4e", 0.0271, 0.0781, 0.2452], ["Se", "4e", 0.3508, 0.5966, 0.5383], ["S", "4e", 0.1678, 0.1604, 0.5877]], "relaxed_in": "r²SCAN+rVV10", "starting_structure": "a calculated one from the Alexandria database"}, "values": {"electron_mass_mₑ": 0.52, "electron_masses_by_direction_mₑ": {"at 8° from the normal to the ab plane": 0.31, "at 8° from a": 0.52, "along b": 1.6}, "electron_density_of_states_mass_mₑ": 1.0, "effective_density_of_conduction_states_at_300_K_per_cm3": 2.7e+19, "conduction_bottom_at": "near k = (0.19, 0.01, −0.05)", "distance_to_the_next_conduction_band_eV": 0.45, "hole_mass_mₑ": 1.1, "hole_masses_by_direction_mₑ": {"at 23° from a": 0.41, "at 15° from [101]": 3.5, "along b": 7.5}, "hole_density_of_states_mass_mₑ": 2.4, "effective_density_of_valence_states_at_300_K_per_cm3": 9.1e+19, "valence_top_at": "zone-boundary point k = (0.5, 0, 0)", "distance_to_the_next_valence_band_eV": 0.0}, "ground_state": {"method": "r²SCAN+rVV10", "program": "dft", "energy_above_hull_meV_per_atom": 94, "magnetic_order": "none"}, "run_times": {"this_property": ["r²SCAN+rVV10 single point with band energies, 6 runs (12 atoms, 36 k-points): from 10 s (bands at 62 k-points) to 26 s (bands at 320 k-points) on 16 vCPUs, summing to 94 s.", "r²SCAN+rVV10 single point with band energies (12 atoms, 36 k-points, bands at 1 k-point): 12 s on 4 vCPUs (AMD EPYC).", "BoltzTraP2, band interpolation and Boltzmann transport (12 atoms, 6 bands, 821 irreducible k-points): 29 s on 4 vCPUs (AMD EPYC).", "Together these used 28 vCPU-minutes."]}}